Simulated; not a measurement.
{"formula": "MgRhSn", "space_group": "P4/nmm", "property": "plasma frequency and Fermi velocity", "method": {"name": "r²SCAN", "program": "The DFT code and BoltzTraP2 26.3.1", "known_error": "In our tests on 28 metals, its plasma frequencies missed the measured ones by 13% in the median and were mostly too high, most of all in the magnets Fe and FeSn, at 1.7 and 2.6 times the measured."}, "notes": ["BoltzTraP2 interpolated the bands from 396 irreducible k-points. The sums over the Fermi surface are at 300 K, without spin–orbit coupling. The plasma frequency is Drude's, unscreened. All electrons are taken to have one mean free path λ, which isn't calculated. Correlations that make electrons heavier are left out."], "values": {"plasma_frequency_eV": 4.59, "rms_fermi_velocity_1e5_m_per_s": 5.51, "resistivity_times_mean_free_path_1e-16_ohm_m2": 14.2, "lowest_plasma_frequency_eV": 4.43, "highest_plasma_frequency_eV": 4.67, "resistivity_times_mean_free_path_along_best_axis_1e-16_ohm_m2": 13.8, "resistivity_times_mean_free_path_along_worst_axis_1e-16_ohm_m2": 15.1}, "structure": {"origin_choice": 2, "cell": {"a": 4.29, "c": 6.351}, "sites": [["Mg", "2c", 0.25, 0.25, 0.275], ["Rh", "2a", 0.75, 0.25, 0], ["Sn", "2c", 0.25, 0.25, 0.7419]], "relaxed_in": "r²SCAN", "starting_structure": "a calculated one from the Alexandria database"}, "ground_state": {"method": "r²SCAN", "program": "dft", "energy_above_hull_meV_per_atom": 10, "magnetic_order": "none"}, "notes_on_the_results": {"notes": ["The plasma frequency is 4.67 eV in the ab plane and 4.43 along c, with a root mean square of 4.59. On their own k-mesh, these sums have 0.52 states per eV and atom at the Fermi level.", "The resistivity times λ is 13.8 × 10⁻¹⁶ Ω m² in the ab plane and 15.1 along c, with a harmonic mean of 14.2."]}, "run_times": {"this_property": ["r²SCAN single point with band energies, 2 runs (6 atoms, 384 k-points): 10 s (bands at 75 k-points) and 12 s (bands at 168 k-points) on 4 vCPUs (AMD EPYC).", "r²SCAN single point with band energies, 3 runs (6 atoms, 384 k-points): from 6 s (bands at 396 k-points) to 9 s (bands at 320 k-points) on 16 vCPUs (AMD EPYC), summing to 23 s.", "BoltzTraP2, band interpolation and Boltzmann transport, 3 runs (6 atoms, 4 bands): from 5 s (75 irreducible k-points) to 6 s (396 irreducible k-points) on 4 vCPUs (AMD EPYC), summing to 17 s.", "Together these used 8.7 vCPU-minutes."]}}